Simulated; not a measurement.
{"material": "amorphous Zr₆₈P₁₈Cu₁₄", "nominal_atomic_percent": {"Cu": 14.0, "P": 18.0, "Zr": 68.0}, "how_its_cells_were_made": "The learned potential PET-MAD-S 1.6 cooled 6 melts of about 100 atoms (starting temperature 2300 to 2600 K) at 25 to 29 K/ps, with its pressure corrected to DFT's, to 45% of their starting temperature, and then to 300 K in a few ps. VASP, in r²SCAN at one k-point, without spin, then relaxed each glass's atoms and volume at 0 K. So fast a quench leaves more disorder than a real glass has, and the composition may really crystallise or unmix.", "cell": "Number 3 of 6. One cell's values scatter about the glass's.", "atoms_in_the_cell": {"Cu": 14, "P": 18, "Zr": 68}, "structure": {"method": "A learned potential's quench, relaxed in r²SCAN by VASP.", "cubic_cell_side_angstrom": 12.493, "positions_angstrom": {"Cu": [[5.7, 0.67, 11.34], [5.04, 11.1, 12.32], [12.47, 5.51, 3.06], [2.57, 2.96, 9.24], [7.06, 4.49, 2.19], [11.18, 6.2, 11.82], [2.96, 6.84, 11.28], [9.39, 8.07, 6.65], [0.46, 2.0, 10.02], [9.5, 3.89, 7.85], [7.22, 9.86, 12.39], [2.0, 1.23, 1.16], [11.04, 4.62, 1.03], [11.31, 4.76, 5.26]], "P": [[3.55, 12.07, 8.89], [5.7, 5.1, 11.45], [3.03, 8.1, 0.67], [4.95, 3.34, 2.24], [5.36, 9.57, 6.91], [11.75, 7.17, 9.82], [7.65, 4.0, 4.56], [4.19, 8.0, 9.36], [7.89, 9.21, 10.0], [4.92, 7.51, 3.72], [1.65, 2.51, 5.1], [0.8, 9.83, 9.6], [5.78, 5.22, 7.16], [9.09, 7.59, 4.09], [1.79, 4.93, 7.95], [1.65, 8.12, 5.93], [10.64, 11.26, 7.12], [7.25, 0.38, 8.2]], "Zr": [[8.29, 5.82, 6.2], [5.17, 9.31, 1.81], [8.43, 9.76, 2.31], [6.4, 2.86, 0.06], [2.45, 3.64, 2.73], [9.4, 8.3, 12.0], [6.0, 7.67, 11.27], [10.64, 7.37, 1.86], [10.25, 11.03, 0.42], [2.23, 0.25, 3.78], [0.93, 4.95, 10.39], [3.68, 3.57, 6.74], [7.34, 4.79, 9.36], [3.07, 9.85, 10.95], [10.49, 3.95, 10.35], [6.59, 7.6, 8.14], [7.46, 12.48, 0.93], [2.38, 0.56, 6.79], [8.13, 10.36, 7.65], [0.51, 11.47, 11.77], [4.52, 0.76, 1.54], [1.7, 7.41, 8.82], [9.67, 0.2, 3.13], [9.55, 5.02, 3.2], [0.12, 2.89, 7.38], [2.5, 10.68, 1.45], [8.1, 11.81, 10.62], [0.28, 2.88, 0.1], [6.89, 2.72, 6.75], [5.2, 12.15, 6.62], [10.8, 0.81, 10.96], [0.48, 8.4, 11.92], [2.27, 7.61, 3.26], [9.5, 2.34, 0.91], [4.39, 1.86, 4.55], [5.27, 4.99, 4.42], [3.36, 3.66, 12.15], [8.38, 12.47, 5.66], [1.34, 5.82, 0.85], [12.24, 0.24, 1.98], [10.6, 10.33, 9.81], [7.16, 1.93, 3.18], [5.57, 10.52, 9.49], [1.48, 5.31, 5.36], [8.09, 2.21, 10.27], [6.18, 11.63, 3.6], [10.15, 10.04, 4.79], [11.55, 5.73, 7.65], [9.9, 1.06, 8.16], [0.73, 10.47, 5.04], [7.33, 7.21, 2.1], [5.09, 1.77, 9.06], [4.18, 5.33, 9.31], [3.73, 9.92, 4.68], [0.34, 12.18, 8.55], [8.38, 5.4, 12.37], [11.91, 0.57, 5.52], [2.85, 0.78, 11.09], [6.9, 8.84, 4.95], [12.0, 2.87, 3.31], [9.24, 7.09, 9.26], [4.66, 5.95, 1.3], [2.78, 9.91, 7.65], [4.14, 7.21, 6.36], [11.88, 8.94, 7.47], [11.67, 7.46, 4.84], [9.73, 2.65, 5.38], [12.33, 9.75, 2.27]]}}, "density": {"method": "The volume that VASP's r²SCAN gave after the learned potential's quench.", "known_error": "Against 31 measured amorphous metals it was 3% high on average, and its root-mean-square error in a change was 9%.", "g_per_cm3": 6.51}, "resistivity": {"method": "Calculated by the Kubo–Greenwood formula, in r²SCAN without spin, by our plane-wave PAW DFT code, at 500 eV on a shifted 3×3×3 mesh. The formula's delta function is broadened to a half-width of 0.1 eV at 1/e of its height. The conductivity is averaged over the axes. The structure is VASP's relaxed one, with no thermal motion, so the temperature enters only by the Fermi function. Spin–orbit coupling, localisation beyond the cell, and a real sample's impurities, voids and surfaces are left out.", "known_error": "It narrowly missed our bar on 93 measured amorphous metals with under 40% of Mn, Fe and Co. It was about 10% low on average, and the root-mean-square error of the logarithm was 26% (32% among films), against 53% for one constant. By a split made afterwards, the 71 that are based on transition metals give 21% against 28%, with 83% of clearly different pairs in the right order, where our bar is 85%. All ten that measure over 300 µΩ cm came out at 0.4 to 0.7 of that. Only one of the 93 held nitrogen, and none was a boride or phosphide of an early transition metal.", "at_300_k_microohm_cm": 172.0, "at_other_broadenings_microohm_cm": {"0.05 eV": 184.0, "0.2 eV": 177.0, "0.4 eV": 177.0}, "notes_on_the_results": {"cautions": ["Among the checked alloys that were calculated at 100 to 200 µΩ cm, one constant did as well as this method (22%), so a small difference from another such alloy may not be real."]}}, "density_of_states": {"method": "Our sums over the same levels, in r²SCAN without spin, by our plane-wave PAW DFT code, each broadened by exp(−x²/s²) with s = 0.15 eV, and counting both spins.", "known_error": "It wasn't checked against measurements. A measured Sommerfeld coefficient is larger than the bare one, by the electrons' coupling to vibrations and spins.", "at_the_fermi_level_per_ev_and_atom": 0.82}, "run_times": ["r²SCAN ground state and Kubo–Greenwood sums in our DFT code (100 atoms): 312 s on 16 vCPUs (AMD EPYC)."]}